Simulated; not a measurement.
{"formula": "V2Ru3Ge2", "space_group": "R3m", "property": "infrared spectrum", "method": {"name": "r²SCAN, from the harmonic vibrations at Γ and the Born charges", "program": "dft", "known_error": "In our tests of r²SCAN on 200 measured infrared and Raman lines of 41 crystals, half of the frequencies were within 1.6% and nine in ten within 7%, soft ones worst, but no intensity was compared with a measurement."}, "notes": ["By symmetry, the optical modes are 6A1 + 6E, seen in both Raman and infrared spectra.", "Only a few kinds of bond are examined in naming a mode's motion, so it may also stretch others.", "The lines are at their harmonic, transverse frequencies. Stability away from Γ wasn't calculated. Intensities are areas, averaged over directions and for a mole of the formula as it's written. A relative one has the largest as 100. Brackets give the direction of the field that is absorbed. Only the main shares of the kinetic energy are given.", "The remaining notes are on the crystal's structure and ground state.", "In an intermetallic compound, boride, carbide or silicide of a transition metal, the gap in r²SCAN can be too wide as well as too narrow."], "caution": "Some of these results are doubtful; see the notes after them.", "structure": {"cell": {"a": 4.164, "c": 20.219}, "sites": [["V", "3a", 0, 0, 0], ["V", "3a", 0, 0, 0.4894], ["Ru", "3a", 0, 0, 0.1208], ["Ru", "3a", 0, 0, 0.6182], ["Ru", "3a", 0, 0, 0.87], ["Ge", "3a", 0, 0, 0.2539], ["Ge", "3a", 0, 0, 0.7401]], "relaxed_in": "r²SCAN", "starting_structure": "a calculated one from the Open Quantum Materials Database"}, "values": {"infrared_active_lines": 12, "strongest_line_cm-1": null}, "ground_state": {"method": "r²SCAN", "program": "dft", "energy_above_hull_meV_per_atom": 12, "magnetic_order": "none"}, "notes_on_the_results": {"notes": ["In r²SCAN the gap is only 0.06 eV, under our limit of 0.1 eV, below which the response to a field may not be converged. So the spectrum's numbers are only as calculated, and none but the number of lines counts as a value.", "The second strongest line, at 227 cm⁻¹, is 83% as strong as the strongest, so a small error could make them change places.", "The Born charges, as means over directions and each element's atoms, are 6.65 for V, −6.80 for Ru and 3.55 for Ge. A line's dipole needn't follow from the mean Born charges, since their principal values run from 5.17 to 8.46 for V, from −7.98 to −4.06 for Ru and from 2.82 to 4.34 for Ge.", "The highest longitudinal wave lies at 335 cm⁻¹."]}, "run_times": {"this_property": ["r²SCAN DFPT Γ-point phonons, permittivity and Born charges with their ground state (7 atoms, 392 k-points, further k-points of its own for the field's response): 96 s on 16 vCPUs (Intel Xeon)."]}}